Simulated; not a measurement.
{"formula": "ZnCrIrO6", "space_group": "P4_2nm", "property": "magnetic ground state among collinear orders", "method": {"name": "r²SCAN", "program": "The DFT code, and the DFT code for spin–orbit coupling, in r²SCAN's locally collinear form", "known_error": "On oxides and halides that come out as metals without a U in our tests, it told rightly whether a magnet has a net moment or is an antiferromagnet in 25 of 44, and gave moments to 32 of 38 that have no magnetic order. Its competing phases and elements may have used one too. Put on one zero, their energies agreed within 0.13 meV per atom in nine of ten, but about one magnetic run in fifty ended in another state."}, "notes": ["The moments are spins alone, and a site's is that within a sphere whose radius is about 0.4 of its atom's shortest bond. That holds only a third to three quarters of a 4d or 5d ion's spin.", "A label such as O1 counts that element's sites, in the structure's order.", "The values with spin–orbit coupling rest on a further run, with no atom moved and the spins started along c. All the others leave it out.", "Without a U, r²SCAN can turn an insulating oxide or halide with moments into a metal.", "The magnetic orders were compared without spin–orbit coupling, which is strong on Ir, and can change which is lowest.", "r²SCAN can give a metal moments that are too large, or that the real one lacks, and can choose the wrong order."], "caution": "Some of these results are doubtful; see the notes after them.", "structure": {"cell": {"a": 4.518, "c": 8.999}, "sites": [["Zn", "2a", 0, 0, 0], ["Cr", "2a", 0, 0, 0.3303], ["Ir", "2a", 0, 0, 0.6675], ["O", "4c", 0.1858, 0.1858, 0.4971], ["O", "4c", 0.2072, 0.2072, 0.822], ["O", "4c", 0.2025, 0.2025, 0.1739]], "relaxed_in": "r²SCAN", "starting_structure": "a calculated one from the Alexandria database"}, "values": {"magnetic_order": "antiferromagnetic", "kind_of_order_is_decided_in_this_method": true, "net_moment_μB_per_formula_unit": 0.0, "site_moments_μB": {"Cr": [1.68, -1.68], "Ir": [0.45, -0.45], "O1": [0.15, -0.15], "O2": [0.18, -0.18], "O3": [0.1, -0.1]}, "with_spin_orbit": {"sizes_of_spin_moments_μB": {"Cr": 1.67, "Ir": 0.36, "O": {"from": 0.1, "to": 0.16}}}, "without_it_on_the_same_k_points": {"sizes_of_spin_moments_μB": {"Cr": 1.69, "Ir": 0.45, "O": {"from": 0.1, "to": 0.18}}}, "list_of_orders": [{"order": "the ground state's order (spins opposed in all of the Cr–Ir pairs at 3.02 Å, half at 3.52 Å, all of the Cr–Cr pairs at 4.51 Å and none of the Cr–Ir pairs at 6.00 Å)", "energy_meV_per_magnetic_atom": -17.2}, {"order": "spins opposed in none of the Cr–Ir pairs at 3.02 Å, all at 3.52 Å, none of the Cr–Cr pairs at 4.51 Å and none of the Cr–Ir pairs at 6.00 Å", "energy_meV_per_magnetic_atom": -6.7}, {"order": "spins opposed in none of the Cr–Ir pairs at 3.02 Å, half at 3.52 Å, all of the Cr–Cr pairs at 4.51 Å and all of the Cr–Ir pairs at 6.00 Å (0.3 μB on Ir)", "energy_meV_per_magnetic_atom": 0.0}, {"order": "Cr opposed to Ir (spins opposed in all of the Cr–Ir pairs at 3.02 Å, all at 3.52 Å, none of the Cr–Cr pairs at 4.51 Å and all of the Cr–Ir pairs at 6.00 Å) (0.6 μB on Ir)", "energy_meV_per_magnetic_atom": 0}]}, "ground_state": {"method": "r²SCAN", "program": "The DFT code, and the DFT code for spin–orbit coupling, in r²SCAN's locally collinear form", "energy_above_hull_meV_per_atom": 135}, "notes_on_the_results": {"notes": ["By their coarse meshes of k-points, the list's energies can be several meV off.", "Spins are opposed in all of the Cr–Cr pairs at 4.52 Å and in half at 5.52 Å. The spins form (111) layers 1.5 Å apart, two up and two down.", "This is the lowest state found from 20 collinear starts. The list's distances and energies, per Cr, are from rougher runs with fewer k-points, on the structure relaxed from parallel spins. With the two compared states relaxed and with the full k-points, this state lies 50 meV per Cr below the state that parallel spins led to. Some spins of a parallel start turned over by themselves, so there is no relaxed parallel state to compare with. The list leaves out further states, from +14.3 up.", "With spin–orbit coupling, Ir's spin density can point many ways within each atom, and r²SCAN has no unique form for that. The run with it takes the locally collinear form, which follows the spin's direction at each point. The gap and Ir's spin can depend strongly on that choice, and on the code. The projected form, which is the DFT code's default and takes only the spin along one axis, tends to give narrower gaps, and the multicollinear form wider ones. None is known to be the most accurate.", "The integral of the spin density's size, whatever its direction, is 3.54 μB per formula unit with the coupling and 3.76 without it."]}}